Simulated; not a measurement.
{"formula": "K4Ce3HfSe8", "space_group": "R-3m", "property": "Bader charges", "method": {"name": "r²SCAN+rVV10, with Bader's analysis of the density", "program": "our DFT code", "known_error": "In our tests on over 100 crystals, our DFT code's and VASP's mean charges of an element differed by 0.01 e in the median, and by about 0.3 e at most, in perchlorates, where our DFT code's match a calculation with all the electrons."}, "notes": ["A Bader charge is not an oxidation state: in a salt it's usually smaller, and in an alloy it also counts how the atoms share the space.", "Our own script averages the atoms' charges, and gives any maximum of the density on a bond between two like atoms of a non-metal or metalloid to those atoms.", "Electrons between the atoms, as in an electride, count as an atom's unless the density has a maximum there.", "The values leave out spin–orbit coupling.", "The remaining notes are on the crystal's structure and ground state.", "r²SCAN leaves the 4f electron of trivalent Ce at the Fermi level, which can make an insulator a metal. A partly filled 4f shell has several states in r²SCAN, and a calculation can end in one that is up to 0.1 eV per atom above the lowest.", "r²SCAN+rVV10 can give a metal moments that are too large, or that the real one lacks, and can choose the wrong order."], "caution": "The crystal's structure or ground state is in some doubt; see the notes after the results.", "structure": {"cell": {"a": 8.485, "c": 22.7}, "sites": [["K", "3a", 0, 0, 0], ["K", "9e", 0.5, 0, 0], ["Ce", "9d", 0.5, 0, 0.5], ["Hf", "3b", 0, 0, 0.5], ["Se", "6c", 0, 0, 0.2404], ["Se", "18h", 0.154, 0.846, 0.5691]], "relaxed_in": "r²SCAN+rVV10", "starting_structure": "a calculated one from the Alexandria database"}, "values": {"mean_charges_e": {"K": 0.79, "Ce": 1.75, "Hf": 2.03, "Se": -1.31}, "mean_basin_volumes_Å3": {"K": 21.5, "Ce": 21.7, "Hf": 14.7, "Se": 38.3}}, "ground_state": {"method": "r²SCAN+rVV10", "program": "our DFT code", "energy_above_hull_meV_per_atom": 41, "magnetic_order": "ferromagnetic", "kind_of_order_is_decided_in_this_method": false}, "notes_on_the_results": {"notes": ["The remaining notes are on the crystal's structure and ground state.", "The magnetic order is undecided, since the lowest states are too close to rank with confidence."]}, "run_times": {"this_property": ["Our DFT code, r²SCAN+rVV10 single point with Bader charges (16 atoms, 8×8×8 k-mesh, spin-polarised): 5.3 min on 16 vCPUs (Intel Xeon)."]}}